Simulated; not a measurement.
{"formula": "In5Te6", "space_group": "C2/m", "property": "optical response and colour of a metal", "method": {"name": "r²SCAN+rVV10", "program": "dft", "known_error": "In our tests on 21 metals, its reflectance near 633 nm missed the measured one by 4 percentage points in the median, but by 19 to 28 in copper, TiN and AuAl₂, and in an earlier test by 38 in VN."}, "notes": ["The spectrum is that of independent particles, without local fields or spin–orbit coupling. The free electrons' damping isn't calculated, but taken as 0.1 eV. The transitions between bands are smeared by 0.1 eV, and their lifetimes, which would smooth peaks and dips, are left out.", "A reflectance is a flat surface's at normal incidence, and the colour is that of its mirror reflection in daylight. They and ε are means over polarisations. The film is free-standing and has that mean ε, and the sunlight is AM1.5G. The sphere is far smaller than the wavelength, and a value for a range is a mean over photon energy.", "The lowest plasmon is taken as the first energy at which ε₁ rises through zero with an ε₂ under 2, or under 5 if that zero is sharp. The strongest peak of energy loss can lie far higher. Over 8 eV ε₁ often grazes zero, so the plasmon can be many eV wide, and another zero could have counted. Its energy hasn't been tested against measurement."], "structure": {"cell": {"a": 7.425, "b": 12.85, "c": 7.451, "beta": 109.83}, "sites": [["In", "2a", 0, 0, 0], ["In", "4g", 0, 0.3232, 0], ["In", "4h", 0, 0.1628, 0.5], ["Te", "4i", 0.2534, 0, 0.7567], ["Te", "8j", 0.2461, 0.3357, 0.746]], "relaxed_in": "r²SCAN+rVV10", "starting_structure": "a calculated one from the Alexandria database"}, "values": {"unscreened_plasma_energy_of_free_electrons_eV": 4.07, "least_unscreened_plasma_energy_over_polarisations_eV": 3.89, "polarisation_of_plasmon_and_onset": "in the direction in which the crystal conducts best", "lowest_plasmon_eV": 14.45, "interband_onset_eV": null, "reflectance_percent": {"450 nm": 53, "550 nm": 44, "633 nm": 36, "650 nm": 34}, "permittivity_at_633_nm": {"ε1": 11, "ε2": 8.5}, "interband_ε2": {"0.5 eV": 30, "0.75 eV": 15, "1 eV": 10, "1.25 eV": 6.9, "1.5 eV": 7.0, "2 eV": 8.8, "3 eV": 15, "5 eV": 7.9}, "colour_CIELAB": {"L*": 72, "a*": -4, "b*": -10, "C*": 10}, "sunlight_absorbed_by_an_opaque_piece_percent": 52, "daylight_through_a_10_nm_film_percent": 29, "width_of_hyperbolic_range_eV": 0.0, "absorption_of_a_small_sphere_in_water_um2_per_um3": {"400 to 700 nm": 11, "700 to 1350 nm": 11}, "mean_interband_ε2_from_800_to_2500_nm": 12}, "ground_state": {"method": "r²SCAN+rVV10", "program": "dft", "energy_above_hull_meV_per_atom": 26, "magnetic_order": "none"}, "notes_on_the_results": {"notes": ["The free electrons' plasma energy is 4.07 eV (4.4 nearly perpendicular to the bc plane, 3.9 at 6° from c and 3.9 along b). The plasmon is given for light polarised in the direction in which the crystal conducts best. That polarisation's ε₁ first rises through zero at 1.28 eV, but with an ε₂ of 5.4 that is too damped to count as a plasmon. The lowest zero that is sharp, or has little loss, is the plasmon at 14.45 eV.", "Up to 8 eV, the mean ε₂ of the transitions between bands has local peaks of 21 at 2.6 eV, 14 at 4.0 eV and 5.6 at 6.8 eV. For light polarised in the direction in which the crystal conducts best, the ε₂ of the transitions between bands is already over 1 at 0.3 eV, the lowest energy that is looked at, so no onset is given. A clear window, in which it stays under 1 just above the plasmon, is looked for only where the plasmon lies under 5 eV.", "Between 0.5 and 5 eV, a small sphere of it in water absorbs with its most prominent peak at 1.26 eV, where its cross-section for each volume is 18 μm² per μm³ and ε is −2.9 + 5.5i for the polarisation that absorbs most. By 5 eV that cross-section has risen further, to 67. The sphere's plasmon needs ε₁ near −3.5 and a small ε₂.", "From 3.82 eV to 4.03 eV, ε₁ is negative for one polarisation and positive for another, and that is the widest of several such stretches. But to count as hyperbolic it has to be larger in size than ε₂ in both, and no such range is 0.05 eV wide. Within that stretch it comes nearest at 3.95 eV, where ε is −1.2 + 13i at 24° from c and 1.3 + 14i along b."]}, "run_times": {"this_property": ["r²SCAN+rVV10 single point with independent-particle optics (11 atoms, 192 k-points, 90 empty bands): 17 min on 16 vCPUs (AMD EPYC)."]}}